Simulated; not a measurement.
{"formula": "Y6IO12", "space_group": "R-3", "property": "electric field gradients and quadrupole couplings", "method": {"name": "r²SCAN", "program": "dft", "known_error": "In our tests on 74 crystals, none a known magnet or with a U, 83 quadrupole couplings lay typically 10% from the measured ones, but small ones can be far off, and in four salts with nearly degenerate d orbitals Fe's Mössbauer splittings were mostly 1.6 to 3 times too large."}, "notes": ["The gradients are for atoms at rest. Vzz is the tensor's principal value of largest size. A coupling is the size of eQVzz/h, for the isotope's tabulated quadrupole moment Q (Stone, IAEA, INDC(NDS)-0833, 2021). A site's number counts its element's sites in the structure's order.", "Spin–orbit coupling is left out, which can move the gradients at and beside I. In our tests it moved some heavy elements' by next to nothing, and Bi's in Bi₂Se₃ by over half.", "The gradients are those of the magnetic state, whose order, uneven filling of the orbitals or slight distortion can give a site a gradient or an asymmetry that the structure's symmetry forbids. Where it makes a site's atoms differ, the largest is given. An NQR line leaves out the hyperfine field of that order, which would split it.", "The remaining notes are on the crystal's structure and ground state.", "Without a U, r²SCAN can turn an insulating oxide or halide with moments into a metal.", "r²SCAN can give a metal moments that are too large, or that the real one lacks, and can choose the wrong order."], "caution": "Some of these results are doubtful; see the notes after them.", "values": {"sites": {"Y": {"Vzz_1e21_V_per_m2": -12.1, "asymmetry": 0.31}, "I": {"Vzz_1e21_V_per_m2": -2.3, "asymmetry": 0.0, "Vzz_axis": "along c", "isotope": "127I", "quadrupole_coupling_size_MHz": 38.3, "highest_NQR_line_MHz": 11.5}, "O1": {"Vzz_1e21_V_per_m2": 2.35, "asymmetry": 0.75, "isotope": "17O", "quadrupole_coupling_size_MHz": 1.45, "highest_NQR_line_MHz": 0.401}, "O2": {"Vzz_1e21_V_per_m2": 10.9, "asymmetry": 0.09, "isotope": "17O", "quadrupole_coupling_size_MHz": 6.77, "highest_NQR_line_MHz": 2.03}}}, "structure": {"cell": {"a": 9.841, "c": 9.377}, "sites": [["Y", "18f", 0.0402, 0.2524, 0.6429], ["I", "3a", 0, 0, 0], ["O", "18f", 0.0313, 0.2231, 0.4002], ["O", "18f", 0.0414, 0.1915, 0.888]], "relaxed_in": "r²SCAN", "starting_structure": "a calculated one from the Alexandria database"}, "ground_state": {"method": "r²SCAN", "program": "dft", "energy_above_hull_meV_per_atom": 14, "magnetic_order": "ferromagnetic", "kind_of_order_is_decided_in_this_method": false}, "notes_on_the_results": {"notes": ["By Löwdin's projections, I's p orbital along the axis of Vzz holds 0.89 electrons, and the two across it 0.85 each on average. These counts move charge from anions to cations, so they compare only between sites with like neighbours, and to about 0.03 electron. In our tests an imbalance of under 0.2 electron followed the gradient poorly.", "At Y, O1 and O2, a coarser mesh of k-points may change the gradient by up to a quarter, or by 0.04 × 10²¹ V/m² where it is small.", "The remaining notes are on the crystal's structure and ground state.", "The magnetic order is undecided, since a rougher run with opposed spins, which are slight within the atomic spheres, ended near or below parallel spins and wasn't followed up."]}, "run_times": {"this_property": ["r²SCAN single point with electric field gradients, 2 runs (19 atoms, spin-polarised): 19 s (325 k-points) and 40 s (800 k-points) on 16 vCPUs (AMD EPYC).", "r²SCAN single point (19 atoms, 325 k-points, spin-polarised): 32 s on 16 vCPUs (AMD EPYC).", "Together these used 24 vCPU-minutes."]}}